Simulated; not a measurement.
{"step": "Si–Si + H₂O → Si–OH + H–Si", "site": "a vacancy of O", "place": "0.9 Å into the Si₀.₇₅Ge₀.₂₅ from interface 1, strained Si₀.₇₅Ge₀.₂₅(001) under SiO₂", "stack": "SiO₂ on strained Si₀.₇₅Ge₀.₂₅(001)", "series": ["the reactions of one O vacancy (at O208, a vacancy of O) in a stack of SiO₂ on strained Si₀.₇₅Ge₀.₂₅(001), by the reagent", "the step Si–Si + H₂O → Si–OH + H–Si, at the O vacancy of amorphous SiO₂ in a stack of SiO₂ on strained Si₀.₇₅Ge₀.₂₅(001), by its depth at interface 1, strained Si₀.₇₅Ge₀.₂₅(001) under SiO₂", "Si–Si + H₂O → Si–OH + H–Si, at the vacancy that O208 leaves in a stack of SiO₂ on Si(001) (model 3), and in stacks of the same bonding, by the channel's share of Ge"], "model": "The clean cell has 208 atoms and is 10.9 × 10.9 Å in the plane. It repeats 18 Å of Si₀.₇₅Ge₀.₂₅ and 12 Å of amorphous SiO₂, with no vacuum. In the plane the Si₀.₇₅Ge₀.₂₅ has r²SCAN's lattice constant of Si (a = 5.444 Å). The alloy is ordered, but its atoms that bond to the film's anions are all Si, and so are those that bear H. Its band edges are those of a 16-atom cell of another order, which in r²SCAN lay within 0.06 eV (about 10% of the gap) of the mean of six random 64-atom ones. The film is one small, fully bonded network of about 2.2 g/cm³, which stands in for the glass. The channel's atoms with one, two and three bonds to O number 2, 5 and 2 at interface 1, and 2, 5 and 0 at interface 2. The cell has the bonds of a model of SiO₂ on Si(001). That is one of 48 networks that were annealed by switching bonds under a model of springs, with six H atoms on chosen sorts of site. The learned potential PET-MAD relaxed the lowest, and r²SCAN chose among eight for a low energy, a clean gap, a small field in the channel and a usual density. The cell was aged until 47 anneals and pushes with PET-MAD proposed nothing that r²SCAN put 0.01 eV lower. r²SCAN then relaxed its atoms and its period. A real interface has many local structures, and this is only one. The disorder of so small a cell leaves a built-in field of about 0.5 V/nm in the film, in HSE06, which shifts its levels with depth. The alloy's order has two planes of pure Si and two of half Ge in turn, which a trend with depth will follow. The three planes beside interface 2 have no Ge.", "method": "Plane-wave PAW DFT in our DFT code, with waves that fade out about a cutoff of 510 eV and end at 561, the one k-point (¼, ¼, ¼) and 0.01 eV of Gaussian smearing. A model of springs sketched routes for this step, with its possible partners and the sides from which they meet. A learned potential followed those, and proposed 2 routes. The meta-GGA r²SCAN took a single point at each one's top, and relaxed the ends of each, with all atoms free in a fixed lattice. It ran a climbing-image nudged elastic band of five inner images on 2 of them, and the one with about the lowest top is given, with a preference for the named bonds and for low ends. The screened hybrid HSE06 then relaxed that route's ends and band again. The values in the double range-separated hybrid HISS are single points on HSE06's structures. The values in r²SCAN+rVV10 and the GGA RPBE are single points on r²SCAN's structures. The periodic images of each stage's fitted dipole are removed by this study's own model of layered dielectrics. Every functional's start, top and end were solved with a search for lower electronic states. This is one step at one site of one model, and another mechanism can be lower. The energies have no vibrations, tunnelling or temperature.", "known_errors": "Against 10 measured activation energies of H₂'s reaction with dangling bonds and of the H's loss, with zero-point terms, HSE06 was 0.35 eV off on average (16% of their size). That missed our marks, but beat predicting no change between like cases. The others' mean misses were: HISS 0.36 eV (17%), r²SCAN 0.39 eV (18%). At the Si and Ge of a channel, its barriers counted from H₂ in the gas were on average 0.33 eV too low (21%), and its energies to free an H atom 0.48 eV too high (18%). Some of the measured barriers count from H₂ dissolved in the oxide, which could move that first error by 0.1 eV (6%) either way. Those are all in Si, SiGe, SiC or SiO₂, and no other material's, passivant's or step's energy was checked. In 162 cases drawn at random, a wider search from another seed found a top over 0.1 eV lower in r²SCAN for 11, by up to 1.05 eV (65% of its barrier). In 124 cases, VASP's r²SCAN barrier on the same structures differed by 0.01 eV on average (0.9%). A site alone was relaxed once from the clean stack's structure, with no search for lower forms. ", "notes": ["In HSE06 and r²SCAN the step between the relaxed ends differs from its name, as Si98–O209 is bonded at both ends.", "In r²SCAN another route's start, with the reactants placed otherwise, lies 0.15 eV under this one's, so the barrier from there is that much higher."], "conventions": "The reaction energy is the end's less the start's. Each is this route's own local minimum, with the reactants or the products side by side, and their lowest form can lie well under it. Atoms keep their numbers in the clean stack, but for added ones and the site's own H, which follow those, and z runs across the layers. Each near atom is given in one periodic image, so a bond may cross the cell's edge. An IAO charge is an atom's charge in our DFT code's intrinsic atomic orbitals.", "bonds_in_HSE06": {"broken": ["Si98–Si99", "O209–H211"], "formed": ["Si99–H211"]}, "barrier_eV": {"HSE06": 0.33, "HISS": 0.31, "r²SCAN": 0.35, "r²SCAN+rVV10": 0.35, "RPBE": 0.48}, "reverse_barrier_eV": {"HSE06": 1.42, "HISS": 1.63, "r²SCAN": 1.51, "r²SCAN+rVV10": 1.47, "RPBE": 1.29}, "reaction_energy_eV": {"HSE06": -1.09, "HISS": -1.31, "r²SCAN": -1.15, "r²SCAN+rVV10": -1.12, "RPBE": -0.81}, "eV over the neutral site alone and H₂O in the gas": {"start": {"HSE06": 0.11, "HISS": 0.09, "r²SCAN": -0.1, "r²SCAN+rVV10": -0.32, "RPBE": 0.57}, "top": {"HSE06": 0.44, "HISS": 0.4, "r²SCAN": 0.25, "r²SCAN+rVV10": 0.04, "RPBE": 1.06}, "end": {"HSE06": -0.98, "HISS": -1.22, "r²SCAN": -1.26, "r²SCAN+rVV10": -1.44, "RPBE": -0.24}}, "agreement_of_the_functionals": {"spread_of_the_barrier": "0.17 eV, or 52% of HSE06's barrier", "all_give_the_reaction_energy_one_sign": true}, "paths": {"HSE06": {"distance_along_it_angstrom": [0.0, 0.82, 1.8, 2.9, 3.77, 4.62, 5.74], "uncorrected_energy_eV": [0.0, 0.11, 0.33, -0.89, -1.09, -1.09, -1.11], "lengths_angstrom": {"Si98–Si99": [2.61, 2.8, 3.26, 3.63, 3.74, 3.73, 3.71], "Si98–O209": [1.96, 1.89, 1.82, 1.65, 1.64, 1.64, 1.64], "Si99–H211": [2.57, 2.47, 2.13, 1.47, 1.47, 1.48, 1.48], "O209–H211": [0.97, 0.97, 1.01, 1.88, 2.17, 2.28, 2.25]}}, "r²SCAN": {"distance_along_it_angstrom": [0.0, 0.8, 1.76, 2.79, 3.67, 4.69, 5.73], "uncorrected_energy_eV": [0.0, 0.1, 0.35, -0.85, -1.14, -1.14, -1.17], "lengths_angstrom": {"Si98–Si99": [2.61, 2.79, 3.24, 3.57, 3.73, 3.73, 3.7], "Si98–O209": [1.98, 1.9, 1.83, 1.65, 1.64, 1.64, 1.64], "Si99–H211": [2.59, 2.49, 2.13, 1.48, 1.47, 1.48, 1.48], "O209–H211": [0.97, 0.97, 1.01, 1.84, 2.19, 2.3, 2.27]}}}, "hydrogen's_vibrations_in_r²SCAN": {"moving_atoms_with_all_others_held": ["H211"], "harmonic_modes_per_cm": {"start": [543, 1187, 3537], "top": [620, 967, 2714], "end": [596, 785, 2187]}, "note": "The top's unstable mode needs atoms that are held here, so it isn't among these, and the top's zero-point term keeps a mode too many.", "zero_point_energy_to_add_eV": {"barrier": {"H": -0.06, "D": -0.042}, "reverse_barrier": {"H": 0.045, "D": 0.032}, "reaction_energy": {"H": -0.105, "D": -0.074}}}, "rates": {"about": "Estimates as (kT/h) exp(−barrier/kT), with any zero-point term above, and with no entropy or tunnelling. They are for atoms that already lie as at that end, so the supply of a reactant isn't in them. A barrier under 0.15 eV has none, nor has a path with no top between its ends, or an end that is held or that lies over a dip. The isotope ratio is from the harmonic partition functions of the modes above. An error of 0.1 eV is a factor of 18 at 125 °C, and of 6 at 400 °C.", "forward at 125 °C": {"log10_per_second": {"HSE06": 9.5, "HISS": 9.8, "r²SCAN": 9.2, "r²SCAN+rVV10": 9.2, "RPBE": 7.6}, "spread_in_decades": 2.2, "rate_over_that_with_D_for_every_moving_H": 1.7}, "forward at 400 °C": {"log10_per_second": {"HSE06": 11.1, "HISS": 11.3, "r²SCAN": 11.0, "r²SCAN+rVV10": 11.0, "RPBE": 10.0}, "spread_in_decades": 1.3, "rate_over_that_with_D_for_every_moving_H": 1.3}, "reverse at 125 °C": {"log10_per_second": {"HSE06": -5.6, "HISS": -8.3, "r²SCAN": -6.8, "r²SCAN+rVV10": -6.3, "RPBE": -4.0}, "spread_in_decades": 4.3, "rate_over_that_with_D_for_every_moving_H": 0.7}, "reverse at 400 °C": {"log10_per_second": {"HSE06": 2.2, "HISS": 0.6, "r²SCAN": 1.5, "r²SCAN+rVV10": 1.8, "RPBE": 3.2}, "spread_in_decades": 2.6, "rate_over_that_with_D_for_every_moving_H": 0.8}}, "electrons_in_HSE06": {"gap of Si₀.₇₅Ge₀.₂₅, eV": 0.91, "start": {"iao_charges": {"O209": -0.66, "H210": 0.41, "H211": 0.42, "Si99": 0.47, "Si98": 0.7}}, "top": {"iao_charges": {"O209": -0.65, "H210": 0.41, "H211": 0.36, "Si99": 0.27, "Si98": 0.89}, "localised orbitals over the valence edge of Si₀.₇₅Ge₀.₂₅": [{"eV": -0.48, "spin": "both", "filling": 1.0, "largest_shares": {"Si99": 0.21, "H211": 0.1, "Si92": 0.06, "Ge91": 0.05}}]}, "end": {"iao_charges": {"O209": -0.82, "H210": 0.4, "H211": -0.15, "Si99": 0.71, "Si98": 1.04}}}, "ends_in_HSE06": {"start": [{"atom": "O209", "bonds_angstrom": {"H211": 0.968, "H210": 0.979, "Si98": 1.962}, "bond_angles_degrees": [110.3, 120.4, 122.3]}, {"atom": "H210", "bonds_angstrom": {"O209": 0.979}}, {"atom": "H211", "bonds_angstrom": {"O209": 0.968}}, {"atom": "Si99", "bonds_angstrom": {"O190": 1.692, "Si92": 2.338, "Ge91": 2.382, "Si98": 2.61}, "bond_angles_degrees": [105.3, 105.4, 105.5, 111.2, 114.4, 114.9]}, {"atom": "Si98", "bonds_angstrom": {"O203": 1.708, "O209": 1.962, "Si90": 2.332, "Ge95": 2.355, "Si99": 2.61}}], "end": [{"atom": "O209", "bonds_angstrom": {"H210": 0.959, "Si98": 1.638}, "bond_angles_degrees": [122.7]}, {"atom": "H210", "bonds_angstrom": {"O209": 0.959}}, {"atom": "H211", "bonds_angstrom": {"Si99": 1.478}}, {"atom": "Si99", "bonds_angstrom": {"H211": 1.478, "O190": 1.637, "Si92": 2.328, "Ge91": 2.335}, "bond_angles_degrees": [100.0, 101.7, 106.8, 112.5, 115.9, 117.1]}, {"atom": "Si98", "bonds_angstrom": {"O209": 1.638, "O203": 1.643, "Ge95": 2.303, "Si90": 2.336}, "bond_angles_degrees": [99.1, 101.0, 104.9, 111.3, 118.2, 118.7]}]}, "near_atoms_in_HSE06_angstrom": {"start": {"H211": [-0.45, 0.11, 0.77], "O209": [0.33, -0.42, 0.57], "H210": [0.4, -1.17, 1.2], "Si99": [-0.98, 1.12, -1.54], "Si98": [1.02, -0.53, -1.26], "O190": [-1.69, 1.62, -0.09], "O108": [-0.66, -2.71, -1.08], "O200": [1.81, 2.23, 1.2], "O203": [2.24, -1.45, -0.48], "O157": [0.31, -2.31, 2.59], "O166": [-1.33, -0.38, 3.15], "Si90": [0.05, -2.22, -2.54], "O183": [0.13, 1.91, 3.16], "Ge95": [2.68, 0.44, -2.63], "Si124": [-1.14, -2.0, 3.29], "Ge91": [-2.74, 0.13, -2.8], "Si131": [-3.07, 2.25, 0.51], "O188": [2.84, -2.14, 1.94], "Si92": [-0.16, 2.86, -2.87], "Si105": [2.42, 3.25, 0.04], "Si117": [1.64, 2.36, 2.8], "Si126": [-0.58, 0.75, 4.05], "O177": [-2.28, -2.73, 2.45], "Si123": [3.43, -1.93, 0.46], "O191": [-4.19, 1.07, 0.61], "Si127": [1.79, -2.95, 2.84], "O204": [-2.7, 2.81, 1.99], "Si81": [-1.4, -1.26, -4.17], "Ge103": [4.0, 1.85, -1.06], "Si84": [1.31, 1.61, -4.19], "O152": [4.65, -0.85, 0.59], "O196": [-3.63, 3.52, -0.33], "Si85": [3.96, -1.16, -3.97]}, "top, those over 0.1 Å from the start": {"H211": [0.0, 0.0, 0.0], "O209": [0.81, -0.54, 0.25], "H210": [0.62, -1.25, 0.91], "Si99": [-1.05, 1.15, -1.45], "Si98": [1.46, -0.92, -1.4], "O190": [-1.76, 1.81, -0.09], "O203": [2.65, -1.86, -0.75], "O157": [0.33, -2.23, 2.46], "Ge95": [2.77, 0.49, -2.66], "Si124": [-1.11, -1.93, 3.2], "Si131": [-3.12, 2.33, 0.59], "O177": [-2.26, -2.67, 2.36], "Si123": [3.67, -2.07, 0.48], "O204": [-2.74, 2.86, 2.07], "O152": [4.75, -0.88, 0.65], "O196": [-3.73, 3.58, -0.23]}, "end, those over 0.1 Å from the start": {"H211": [-0.27, 0.3, -1.42], "O209": [1.15, -0.39, 0.18], "H210": [1.01, 0.54, 0.36], "Si99": [-1.31, 1.34, -1.61], "Si98": [1.59, -0.95, -1.3], "O190": [-1.79, 1.8, -0.11], "O203": [2.77, -2.0, -0.83], "Ge95": [2.78, 0.45, -2.68], "Ge91": [-2.87, 0.13, -2.86], "Si131": [-3.14, 2.31, 0.6], "O188": [2.8, -2.18, 1.85], "Si123": [3.67, -2.12, 0.51], "O152": [4.73, -0.9, 0.67], "O196": [-3.73, 3.56, -0.24]}}, "other_routes_in_r²SCAN": ["Its top lies 0.47 eV over the given one's."], "run_times": ["r²SCAN relaxation in our DFT code (208 atoms): 37 s on 16 vCPUs (AMD EPYC).", "r²SCAN single point with a search for lower states in our DFT code, 2 runs (207 to 208 atoms): 87 to 97 s each on 16 vCPUs (AMD EPYC).", "sketches of the reaction's routes from a model of springs: 3 s on 2 vCPUs (AMD EPYC).", "searches for saddles and their ends with a learned potential, and not DFT (210 atoms): 37 s on one shared H100.", "r²SCAN single point in our DFT code, 2 runs (210 atoms): 75 to 111 s each on 16 vCPUs (AMD EPYC 9755, Intel Xeon).", "r²SCAN relaxation of a reaction's end in our DFT code, 5 runs (207 to 210 atoms): 111 to 387 s each on 16 vCPUs (AMD EPYC, AMD EPYC 9755, Intel Xeon).", "r²SCAN elastic band in our DFT code, 2 runs (210 atoms): 978 to 1,331 s each on 16 vCPUs (AMD EPYC).", "r²SCAN single point with a search for lower states in our DFT code, 3 runs (210 atoms): 10 to 11 s each on one H100.", "HSE06 relaxation in our DFT code (208 atoms): 221 s on 16 vCPUs (AMD EPYC).", "HSE06 single point with a search for lower states in our DFT code, 5 runs (207 to 210 atoms): 29 to 34 s each on one H100.", "HSE06 relaxation of a reaction's end in our DFT code, 3 runs (207 to 210 atoms): 14 to 15 s each on one H100.", "HSE06 elastic band in our DFT code (210 atoms): 70 s on one H100.", "HISS single point with a search for lower states in our DFT code, 4 runs (207 to 210 atoms): 44 to 45 s each on one H100.", "HISS single point with a search for lower states in our DFT code (208 atoms): 58 s on one H200.", "RPBE single point with a search for lower states in our DFT code, 3 runs (210 atoms): 9 s each on one H100.", "RPBE single point with a search for lower states in our DFT code, 2 runs (207 to 208 atoms): 51 to 100 s each on 16 vCPUs (AMD EPYC, Intel Xeon).", "r²SCAN+rVV10 single point with a search for lower states in our DFT code, 3 runs (210 atoms): 10 s each on one H100.", "r²SCAN+rVV10 single point with a search for lower states in our DFT code, 2 runs (207 to 208 atoms): 75 to 210 s each on 16 vCPUs (AMD EPYC, AMD EPYC 9755).", "r²SCAN displacements of hydrogen in our DFT code, 3 runs (210 atoms): 192 to 206 s each on 16 vCPUs (AMD EPYC 9755)."]}